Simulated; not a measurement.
{"formula": "BaCrIO6", "space_group": "P312", "property": "magnetocrystalline anisotropy and orbital moments", "method": {"name": "r²SCAN with spin–orbit coupling, in the projected form, by second variation", "program": "dft", "known_error": "On insulators with first-row d³ or high-spin d⁵ ions in our tests, it missed the measured anisotropy by up to 0.35 meV per magnetic atom. On eight of those in the DFT code, second variation missed by up to 0.13 meV, which was half of that crystal's measured value, and gave the wrong sign for one with a tiny anisotropy. r²SCAN has no unique form for spins that can tilt. On 60 random magnets with small cells, in the DFT code but with older PAW data and coarser k-meshes, the spin–orbit part in its multicollinear form, which we trust less, differed from the projected form's by a median of 21%, and had the other sign for 6. In the projected form, second variation came within 10% of self-consistent runs for 56 of the 58 of those that had both."}, "notes": ["These values belong to the calculated collinear order, which may well not be the real one, and another order would have others.", "The anisotropy is for 0 K, and includes the dipolar energy. We haven't tested the orbital moments against measurements.", "The remaining notes are on the crystal's structure and ground state.", "r²SCAN can choose the wrong magnetic order, or give one to a crystal that really has none."], "caution": "The crystal's structure or ground state is in some doubt; see the notes after the results.", "structure": {"cell": {"a": 5.171, "c": 5.796}, "sites": [["Ba", "1a", 0, 0, 0], ["Cr", "1d", "1/3", "2/3", 0.5], ["I", "1f", "2/3", "1/3", 0.5], ["O", "6l", 0.3876, 0.0131, 0.6855]], "relaxed_in": "r²SCAN", "starting_structure": "a calculated one from the Alexandria database"}, "values": {"anisotropy_constant_MJ_per_m3": 0.088, "anisotropy_energy_meV_per_magnetic_atom": 0.074, "easy_axis": "c", "hard_axis": "[120]", "direction_is_clear_of_the_known_error": false, "orbital_moments_μB": {"spins along c": {"Cr": -0.026}, "spins along a": {"Cr": -0.025}}}, "ground_state": {"method": "r²SCAN", "program": "dft", "energy_above_hull_meV_per_atom": 85, "magnetic_order": "antiferromagnetic"}, "notes_on_the_results": {"notes": ["In the calculated order, spins are opposed in 2/3 of the Cr–Cr pairs at 5.17 Å and in all at 5.80 Å. The real crystal's pattern can be another.", "Spin–orbit coupling is added to the collinear state by second variation. In r²SCAN the spin moments within atomic spheres are Cr ±2.36 μB. Without spin–orbit coupling, and on a rough k-mesh, the gap is about 1.9 eV.", "The easiest direction comes out as c. Spins along a cost 0.074 meV per magnetic atom more, and along [120], the hardest, 0.083. The barrier between the first two is K = 0.088 MJ/m³. In our tests on insulators semilocal functionals have missed by as much as this K, so which direction is easiest is in some doubt. The order has less symmetry than the crystal, and this is for the domain whose spins are reversed by the shortest step along [110] and kept by that along a.", "In meV per magnetic atom, the energy along a less that along c is made of +0.081 from spin–orbit coupling in second variation and −0.008 from the dipolar fields between the atoms (without a sample's shape). Half the change in each element's spin–orbit energy is Ba −0.004, Cr +0.057, I +0.027, O +0.002. That splits what two elements cause together equally between them, and would add up to the first part if second order were exact.", "Orbital moments are means over a site's atoms, projected on orthogonalised (Löwdin) atomic orbitals, in second variation, and positive where parallel to the atom's spin.", "The dipolar part is summed over the spin density of the run without spin–orbit coupling. It leaves out each atom's field on itself, taking an atom to be all the points that lie nearest to it. With touching spheres as the atoms, it would be −0.004 meV per magnetic atom, in place of −0.008.", "In its projected form, r²SCAN sees the spin density only along the direction that is being tested, so a tilt of the spins away from that direction has no exchange field.", "The finest k-mesh has 288 points, with a smearing of 0.05 eV. The directions are compared by their free energies at that smearing. The PAW data and the cutoff, of 594 eV, are the defaults of the DFT code.", "The remaining notes are on the crystal's structure and ground state.", "A non-collinear magnetic order, of which none was calculated, is likely to be lower.", "Without a U, the gap in r²SCAN of a compound with moments on an open d shell can be several times too narrow."]}, "run_times": {"this_property": ["r²SCAN single point (18 atoms, 36 k-points, spin-polarised): 23 s on 4 vCPUs (Intel Xeon).", "NumPy and SciPy, dipolar sum over the spin density: 9 s on 4 vCPUs (Intel Xeon).", "r²SCAN single point with force-theorem magnetic anisotropy, continued from the converged state (18 atoms, 36 k-points, 288-point k-mesh for the non-self-consistent bands, spin-polarised): 3.6 min on 4 vCPUs (Intel Xeon).", "Together these used 17 vCPU-minutes."]}}